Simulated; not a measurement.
{"formula": "Ba2GaTeSe5", "space_group": "Cmc2_1", "property": "band gap", "method": {"name": "HSE06, without phonons or spin–orbit coupling, but for the values that name the coupling", "program": "dft", "known_error": "In our tests HSE06 closed several narrow gaps, of up to 0.3 eV, and an optical one of 0.75 eV. A zero can also be false where the real crystal has a lower symmetry."}, "notes": ["The calculation keeps the crystal's symmetry, so it could miss a gap that needs orbitals or charges to order, or atoms to pair."], "structure": {"cell": {"a": 4.472, "b": 18.193, "c": 13.06}, "sites": [["Ba", "4a", 0, 0.1088, 0], ["Ba", "4a", 0, 0.1338, 0.3645], ["Ga", "4a", 0, 0.4399, 0.2736], ["Te", "4a", 0, 0.2093, 0.6512], ["Se", "4a", 0, 0.0363, 0.6774], ["Se", "4a", 0, 0.2915, 0.041], ["Se", "4a", 0, 0.3165, 0.3382], ["Se", "4a", 0, 0.351, 0.6803], ["Se", "4a", 0, 0.4864, 0.9242]], "relaxed_in": "r²SCAN+rVV10", "starting_structure": "a calculated one from the Alexandria database"}, "values": {"band_gap_eV": 0.0, "band_gap_with_spin_orbit_eV": 0.0}, "ground_state": {"method": "r²SCAN+rVV10", "program": "dft", "energy_above_hull_meV_per_atom": 73, "band_gap_eV": 0.0, "band_gap_with_spin_orbit_eV": 0.0, "magnetic_order": "none"}, "notes_on_the_results": {"notes": ["When HSE06 is made self-consistent with spin–orbit coupling, there is still no gap."]}, "run_times": {"this_property": ["HSE06 single point with band energies (18 atoms, 24 k-points, bands at 7 k-points): 58 s on 32 vCPUs (AMD EPYC).", "r²SCAN+SOC single point with band energies (18 atoms, 81 k-points, with a search for the band edges over many further k-points): 89 s on 16 vCPUs (AMD EPYC).", "HSE06+SOC single point with band energies (18 atoms, 24 k-points, bands at 4 k-points): 21 min on 8 vCPUs (AMD EPYC).", "r²SCAN single point (18 atoms, 20 k-points): 22 s on 4 vCPUs (AMD EPYC).", "r²SCAN single point (18 atoms, 180 k-points): 30 s on 16 vCPUs (AMD EPYC).", "r²SCAN single point with band energies (18 atoms, 120 k-points, bands at 99 k-points): 53 s on 16 vCPUs (AMD EPYC).", "Together these used 4.1 vCPU-hours."]}}